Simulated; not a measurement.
{"formula": "Ti2VGa", "space_group": "P4_2/mmc", "property": "orbital make-up of the electronic states", "method": {"name": "r²SCAN, with Löwdin's projections of the states", "program": "our DFT code", "known_error": "In our tests on 61 crystals, our DFT code and VASP agreed within 0.05 eV on a centre and 1 point on a share nine times in ten, but another choice of orbitals often changes a share by 10 to 60% of itself, and typically moves a centre by 0.1 eV, or by 0.3 for an early metal's d and 0.7 for a metal's p."}, "notes": ["Our DFT code projects the states on free atoms' orbitals, made orthogonal by Löwdin's method, and our own script averages over energy, so counts and shares are approximate.", "A shell's centre is the mean energy of the middle 80% of its filled states, over all its element's atoms, and its marks are the means around their 10% and 90% points. Its count includes its share of the bonds, so a formally empty shell has one too.", "Energies are from the Fermi level, and states are counted down to −17 eV. A shell may have gaps between its marks, so its centre is a mean and needn't be a level. Weight in a distant band can pull a mark far out, and the centre too.", "Densities of states are of both spins, and are converged to about 5%, except beside narrow peaks and in dips. Those at the Fermi level are averaged over about 0.1 eV, so beside a steep edge they take in its tail.", "The rest of the states lies in shells that aren't named, such as most elements' outer s, or in no orbital, as between the atoms. Most metals' empty p shells aren't projected on, so their neighbours' counts and shares take in part of that weight.", "The remaining notes are on the crystal's structure and ground state.", "r²SCAN can give a metal moments that are too large, or that the real one lacks, and can choose the wrong order."], "values": {"filled_shells": {"Ti 3d": {"electrons_per_atom": 2.9, "centre_eV": -1.36, "lower_mark_eV": -3.5, "upper_mark_eV": -0.3}, "V 3d": {"electrons_per_atom": 3.9, "centre_eV": -1.39, "lower_mark_eV": -3.0, "upper_mark_eV": -0.4}, "Ga 4s": {"electrons_per_atom": 1.2, "centre_eV": -7.05, "lower_mark_eV": -8.0, "upper_mark_eV": -4.5}, "Ga 4p": {"electrons_per_atom": 2.8, "centre_eV": -2.56, "lower_mark_eV": -4.2, "upper_mark_eV": -0.9}}, "states_at_the_fermi_level_per_eV_per_atom": 1.04, "mean_states_per_eV_per_atom_in_ranges_from_the_fermi_level": {"−1.5 to 0 eV": 1.2, "−0.3 to 0 eV": 0.89, "0 to 0.3 eV": 0.9, "0 to 1.5 eV": 0.88}, "shares_at_the_fermi_level_percent": {"Ti 3d": 65, "V 3d": 21, "Ga 4p": 7, "the rest": 6}, "states_at_the_fermi_level_per_eV_per_atom_of_its_element": {"Ti 3d": 1.36, "V 3d": 0.89, "Ga 4s": 0.017, "Ga 4p": 0.27}}, "structure": {"cell": {"a": 4.977, "c": 5.018}, "sites": [["Ti", "4j", 0.2524, 0, 0], ["V", "2f", 0.5, 0.5, 0.25], ["Ga", "2c", 0, 0.5, 0]], "relaxed_in": "r²SCAN", "starting_structure": "a calculated one from the Open Quantum Materials Database"}, "ground_state": {"method": "r²SCAN", "program": "our DFT code", "energy_above_hull_meV_per_atom": 35, "magnetic_order": "antiferromagnetic"}, "notes_on_the_results": {"notes": ["Within 1.5 eV of the Fermi level the density of states, per eV and atom and averaged over about 0.1 eV, is highest (1.58) at −1.35 eV. It stays above half of that from −2.03 to −0.48 eV, which reaches beyond those 1.5 eV. Within 1.5 eV of the Fermi level it is lowest (0.49) at +1.10 eV."]}, "run_times": {"this_property": ["Our DFT code, r²SCAN single point with density of states (16 atoms, 175 k-points, 1,300-point k-mesh for the density of states, spin-polarised): 58 s on 16 vCPUs (Intel Xeon)."]}}